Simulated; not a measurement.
{"formula": "BaSrCu2O4", "space_group": "Amm2", "property": "a calculation that gave no result", "of": {"calculation": "magnetocrystalline anisotropy", "settings": {"functional": "r2SCAN", "self-consistent": false}}, "method": {"name": "magnetocrystalline anisotropy, for the crystal as relaxed in r²SCAN+U (U = 3 eV on Cu)", "program": "dft"}, "notes": ["The remaining notes are on the crystal's structure and ground state.", "In our tests on ten oxides and oxychlorides of divalent Cu, the gap in r²SCAN with a U missed measured ones by 0.4 eV on average, and was from 1.0 too narrow to 0.4 too wide.", "r²SCAN+U can choose the wrong magnetic order, or give one to a crystal that really has none."], "structure": {"cell": {"a": 3.974, "b": 3.771, "c": 16.493}, "sites": [["Ba", "2a", 0, 0, 0], ["Sr", "2b", 0.5, 0, 0.3329], ["Cu", "2a", 0, 0, 0.7291], ["Cu", "2b", 0.5, 0, 0.6072], ["O", "2a", 0, 0, 0.6152], ["O", "2a", 0, 0, 0.8433], ["O", "2b", 0.5, 0, 0.489], ["O", "2b", 0.5, 0, 0.7234]], "relaxed_in": "r²SCAN+U (U = 3 eV on Cu)", "starting_structure": "a calculated one from the Open Quantum Materials Database"}, "ground_state": {"method": "r²SCAN+U", "program": "dft", "energy_above_hull_meV_per_atom": 21, "magnetic_order": "antiferromagnetic"}, "notes_on_the_results": {"notes": ["The anisotropy is not settled, since second variation couldn't be solved, and self-consistent runs alone aren't made for an order of so low a symmetry. The finest k-mesh has 50 points, with a smearing of 0.05 eV."]}, "run_times": {"this_calculation": ["r²SCAN single point with force-theorem magnetic anisotropy, stopped by an error (16 atoms, 50 k-points, spin-polarised): 65 s on 16 vCPUs (AMD EPYC).", "r²SCAN single point (16 atoms, 50 k-points, spin-polarised): 23 s on 16 vCPUs (AMD EPYC).", "pymatgen, Ewald sums of magnetic dipoles: 2 s on 4 vCPUs (AMD EPYC).", "Together these used 24 vCPU-minutes."]}}